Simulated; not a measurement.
{"formula": "Ca2Pd4AgSn3", "space_group": "P-4m2", "property": "Bader charges", "method": {"name": "r²SCAN, with Bader's analysis of the density", "program": "our DFT code", "known_error": "In our tests on over 100 crystals, our DFT code's and VASP's mean charges of an element differed by 0.01 e in the median, and by about 0.3 e at most, in perchlorates, where our DFT code's match a calculation with all the electrons."}, "notes": ["Sites are numbered by element in the order of the structure's list, and are given only where an element's atoms differ by 0.05 e or more.", "A Bader charge is not an oxidation state: in a salt it's usually smaller, and in an alloy it also counts how the atoms share the space.", "Our own script averages the atoms' charges, and gives any maximum of the density on a bond between two like atoms of a non-metal or metalloid to those atoms.", "Electrons between the atoms, as in an electride, count as an atom's unless the density has a maximum there.", "The values leave out spin–orbit coupling."], "values": {"mean_charges_e": {"Ca": 1.46, "Pd": -0.81, "Ag": -0.2, "Sn": 0.17}, "charges_of_unlike_sites_e": {"Pd1": -0.69, "Pd2": -0.69, "Pd3": -0.93}, "mean_basin_volumes_Å3": {"Ca": 15.0, "Pd": 23.7, "Ag": 20.9, "Sn": 23.9}}, "structure": {"cell": {"a": 4.381, "c": 11.318}, "sites": [["Ca", "2g", 0, 0.5, 0.2562], ["Pd", "1a", 0, 0, 0], ["Pd", "1b", 0.5, 0.5, 0], ["Pd", "2g", 0, 0.5, 0.642], ["Ag", "1c", 0.5, 0.5, 0.5], ["Sn", "1d", 0, 0, 0.5], ["Sn", "2g", 0, 0.5, 0.8699]], "relaxed_in": "r²SCAN", "starting_structure": "a calculated one from the Alexandria database"}, "ground_state": {"method": "r²SCAN", "program": "our DFT code", "energy_above_hull_meV_per_atom": 49, "magnetic_order": "none"}, "run_times": {"this_property": ["Our DFT code, r²SCAN single point with Bader charges (10 atoms, 384 k-points): 75 s on 4 vCPUs (Intel Xeon)."]}}